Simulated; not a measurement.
{"formula": "BaMnO(BO3)", "space_group": "Pnma", "property": "Bader charges", "method": {"name": "r²SCAN+U (U = 1.7 eV on Mn), with Bader's analysis of the density", "program": "our DFT code", "known_error": "In our tests on over 100 crystals, our DFT code's and VASP's mean charges of an element differed by 0.01 e in the median, and by about 0.3 e at most, in perchlorates, where our DFT code's match a calculation with all the electrons."}, "notes": ["Sites are numbered by element in the order of the structure's list, and are given only where an element's atoms differ by 0.05 e or more.", "A Bader charge is not an oxidation state: in a salt it's usually smaller, and in an alloy it also counts how the atoms share the space.", "Our own script averages the atoms' charges, and gives any maximum of the density on a bond between two like atoms of a non-metal or metalloid to those atoms.", "The remaining notes are on the crystal's structure and ground state.", "In our tests on oxides, the gap in r²SCAN with a U missed measured ones by 0.5 eV on average, and was about as often too wide as too narrow.", "r²SCAN+U can choose the wrong magnetic order, or give one to a crystal that really has none."], "caution": "The crystal's structure or ground state is in some doubt; see the notes after the results.", "values": {"mean_charges_e": {"Ba": 1.62, "Mn": 1.83, "B": 2.4, "O": -1.46}, "charges_of_unlike_sites_e": {"O1": -1.58, "O2": -1.25, "O3": -1.52}, "mean_basin_volumes_Å3": {"Ba": 23.4, "Mn": 8.4, "B": 1.6, "O": 14.0}}, "structure": {"cell": {"a": 6.45, "b": 6.137, "c": 9.028}, "sites": [["Ba", "4c", 0.0111, 0.25, 0.3693], ["Mn", "4a", 0, 0, 0], ["B", "4c", 0.2876, 0.25, 0.7414], ["O", "4c", 0.2477, 0.25, 0.8909], ["O", "4c", 0.406, 0.25, 0.4035], ["O", "8d", 0.1924, 0.5532, 0.1666]], "relaxed_in": "r²SCAN+U (U = 1.7 eV on Mn)", "starting_structure": "a guess, made by putting other elements into another crystal's structure, and relaxing or resizing it with learned potentials"}, "ground_state": {"method": "r²SCAN+U", "program": "our DFT code", "energy_above_hull_meV_per_atom": 0, "magnetic_order": "ferromagnetic", "kind_of_order_is_decided_in_this_method": false}, "notes_on_the_results": {"notes": ["The remaining notes are on the crystal's structure and ground state.", "The magnetic order is undecided, since the lowest states are too close to rank with confidence.", "The gap depends on the order: in r²SCAN+U and on the same k-points, another state, with opposed spins and no net moment, has a gap that is 0.19 eV wider."]}, "run_times": {"this_property": ["Our DFT code, r²SCAN+U single point with Bader charges (28 atoms, 96 k-points, spin-polarised): 53 s on 16 vCPUs (AMD EPYC)."]}}